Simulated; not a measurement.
{"formula": "Y2Ni4ZnSn3", "space_group": "P-4m2", "property": "orbital make-up of the electronic states", "method": {"name": "r²SCAN, with Löwdin's projections of the states", "program": "our DFT code", "known_error": "In our tests on 61 crystals, our DFT code and VASP agreed within 0.05 eV on a centre and 1 point on a share nine times in ten, but another choice of orbitals often changes a share by 10 to 60% of itself, and typically moves a centre by 0.1 eV, or by 0.3 for an early metal's d and 0.7 for a metal's p."}, "notes": ["Our DFT code projects the states on free atoms' orbitals, made orthogonal by Löwdin's method, and our own script averages over energy, so counts and shares are approximate.", "A shell's centre is the mean energy of the middle 80% of its filled states, over all its element's atoms, and its marks are the means around their 10% and 90% points. Its count includes its share of the bonds, so a formally empty shell has one too.", "In our tests against measurement (in arXiv:1505.05245 and arXiv:2007.11150), r²SCAN put the d states of Zn and Cd 1.6 to 3.2 eV too high.", "Energies are from the Fermi level, and states are counted down to −12 eV, or −17 for Y 4d, Zn 3d, Sn 5s and Sn 5p. A shell may have gaps between its marks, so its centre is a mean and needn't be a level. Weight in a distant band can pull a mark far out, and the centre too.", "Densities of states are of both spins, and are converged to about 5%, except beside narrow peaks and in dips. Those at the Fermi level are averaged over about 0.1 eV, so beside a steep edge they take in its tail.", "The rest of the states lies in shells that aren't named, such as most elements' outer s, or in no orbital, as between the atoms. Most metals' empty p shells aren't projected on, so their neighbours' counts and shares take in part of that weight.", "The d shell of Y is wide enough to take in part of the neighbours' states, so its weight in the filled states and at the Fermi level can be too high.", "These states are calculated without spin–orbit coupling, which would split Sn 5p."], "structure": {"cell": {"a": 4.255, "c": 10.111}, "sites": [["Y", "2g", 0, 0.5, 0.2499], ["Ni", "1a", 0, 0, 0], ["Ni", "1b", 0.5, 0.5, 0], ["Ni", "2g", 0, 0.5, 0.6259], ["Zn", "1c", 0.5, 0.5, 0.5], ["Sn", "1d", 0, 0, 0.5], ["Sn", "2g", 0, 0.5, 0.868]], "relaxed_in": "r²SCAN", "starting_structure": "a calculated one from the Alexandria database"}, "values": {"filled_shells": {"Y 4d": {"electrons_per_atom": 2.1, "centre_eV": -2.27, "lower_mark_eV": -6.7, "upper_mark_eV": -0.2}, "Ni 3d": {"electrons_per_atom": 9.0, "centre_eV": -1.74, "lower_mark_eV": -2.9, "upper_mark_eV": -0.8}, "Zn 3d": {"electrons_per_atom": 10.0, "centre_eV": -7.19, "lower_mark_eV": -7.3, "upper_mark_eV": -7.0}, "Sn 5s": {"electrons_per_atom": 1.4, "centre_eV": -8.02, "lower_mark_eV": -9.5, "upper_mark_eV": -4.0}, "Sn 5p": {"electrons_per_atom": 3.2, "centre_eV": -3.07, "lower_mark_eV": -5.3, "upper_mark_eV": -0.7}}, "states_at_the_fermi_level_per_eV_per_atom": 0.63, "mean_states_per_eV_per_atom_in_ranges_from_the_fermi_level": {"−1.5 to 0 eV": 1.16, "−0.3 to 0 eV": 0.8, "0 to 0.3 eV": 0.56, "0 to 1.5 eV": 0.41}, "shares_at_the_fermi_level_percent": {"Ni 3d": 41, "Y 4d": 26, "Sn 5p": 20, "Sn 5s": 2, "the rest": 12}, "states_at_the_fermi_level_per_eV_per_atom_of_its_element": {"Y 4d": 0.82, "Ni 3d": 0.65, "Zn 3d": 0.014, "Sn 5s": 0.037, "Sn 5p": 0.41}}, "ground_state": {"method": "r²SCAN", "program": "our DFT code", "energy_above_hull_meV_per_atom": 47, "magnetic_order": "none"}, "notes_on_the_results": {"notes": ["Within 1.5 eV of the Fermi level the density of states, per eV and atom and averaged over about 0.1 eV, is highest (4.23) at the lower end of that range. Within 1.5 eV of the Fermi level it is lowest (0.32) at the upper end of that range."]}, "run_times": {"this_property": ["Our DFT code, r²SCAN single point with density of states (10 atoms, 256 k-points, 1,792-point k-mesh for the density of states): 37 s on 16 vCPUs (AMD EPYC)."]}}